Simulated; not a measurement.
{"formula": "C14H14O6", "space_group": "P-1", "property": "refractive index and optical absorption", "method": {"name": "r²SCAN+rVV10 by independent particles, moved to HSE06's gap, without excitons, local fields, phonons or spin–orbit coupling", "program": "dft", "known_error": "In our tests on three crystals of molecules or rare-gas atoms the refractive index was 6 to 9% too high, partly because their relaxed cells are denser than the measured ones."}, "notes": ["Local fields, which are strong in a molecule or a molecular ion, would lower the index most along its bonds, and can halve the birefringence, though they hardly changed a carbonate's.", "The onsets rest on HSE06's gap, which is too narrow in such crystals, and leave out excitons, which lower a real edge and so take back much of that error, or reverse it. In our two tests, that gap lay 0.3 and 0.4 eV above the measured edge of absorption."], "caution": "The crystal's structure or ground state is in some doubt; see the notes after the results.", "values": {"refractive_index_at_long_wavelengths": 1.8, "electronic_permittivity": 3.23, "refractive_index_at_589_nm": 1.92, "refractive_index_at_589_nm_by_polarisation": {"at 43° from b": 1.59, "at 42° from a": 1.9, "at 45° from c": 2.22}, "birefringence_at_long_wavelengths": 0.451, "birefringence_at_589_nm": 0.625, "abbe_number": null, "onset_of_direct_absorption_at_1_per_μm_eV": 2.6, "onset_above_band_gap_eV": 0.15, "onset_of_direct_absorption_at_10_per_μm_eV": 2.79, "direct_absorption_at_589_nm_per_μm": 0, "efficiency_of_an_ideal_solar_cell_0.5_μm_thick_by_direct_absorption_percent": 10.0}, "structure": {"cell": {"a": 5.803, "b": 9.004, "c": 11.874, "alpha": 98.86, "beta": 97.14, "gamma": 94.97}, "sites": [["C", "2i", 0.0076, 0.2785, 0.4234], ["C", "2i", 0.0577, 0.317, 0.0587], ["C", "2i", 0.0745, 0.8837, 0.1057], ["C", "2i", 0.106, 0.8052, -0.0027], ["C", "2i", 0.1287, 0.1569, 0.847], ["C", "2i", 0.151, 0.5185, 0.2163], ["C", "2i", 0.2415, 0.01, 0.158], ["C", "2i", 0.2381, 0.9952, 0.3678], ["C", "2i", 0.2529, 0.3562, 0.009], ["C", "2i", 0.2457, 0.2443, 0.4733], ["C", "2i", 0.2892, 0.2739, 0.9037], ["C", "2i", 0.2923, 0.0723, 0.2717], ["C", "2i", 0.3202, 0.3188, 0.5961], ["C", "2i", 0.4306, 0.2209, 0.3025], ["H", "2i", 0.0388, 0.7733, 0.6666], ["H", "2i", 0.007, 0.4003, 0.4283], ["H", "2i", 0.0779, 0.5586, 0.2938], ["H", "2i", 0.1212, 0.7628, 0.5261], ["H", "2i", 0.1457, 0.6049, 0.161], ["H", "2i", 0.1611, 0.0914, 0.7673], ["H", "2i", 0.1899, 0.2835, 0.648], ["H", "2i", 0.307, 0.782, 0.8776], ["H", "2i", 0.3302, 0.4938, 0.2386], ["H", "2i", 0.3321, 0.0662, 0.0988], ["H", "2i", 0.3341, 0.4414, 0.6019], ["H", "2i", 0.3813, 0.4472, 0.0538], ["H", "2i", 0.4475, 0.3012, 0.8678], ["H", "2i", 0.4888, 0.2845, 0.6273], ["O", "2i", 0.006, 0.3844, 0.1611], ["O", "2i", 0.2059, 0.8594, 0.3624], ["O", "2i", 0.2498, 0.0845, 0.4712], ["O", "2i", 0.294, 0.8464, 0.9509], ["O", "2i", 0.4229, 0.2969, 0.4084], ["O", "2i", 0.448, 0.7199, 0.7585]], "relaxed_in": "r²SCAN+rVV10", "starting_structure": "a measured one from the Crystallography Open Database"}, "ground_state": {"method": "r²SCAN+rVV10", "program": "dft", "energy_above_hull_meV_per_atom": 226, "magnetic_order": "none"}, "notes_on_the_results": {"notes": ["Every transition is moved up by 0.73 eV, which makes the least direct gap 2.45 eV, as in HSE06. That is also its band gap.", "The transition across r²SCAN+rVV10's least direct gap, at Γ, is forbidden or nearly so: its Kane energy 2|p|²/m is under 0.01 eV. The first transition at that point whose mean Kane energy is 1 eV or more lies 2.68 eV higher.", "Some polarisation reaches 1 per μm at 2.53 eV, and each has done so by 3.03 eV. But they don't all reach it at once until 4.84 eV.", "Up to 9 eV, the mean ε₂, smoothed by 0.1 eV, has 7 peaks, of which the lowest in energy and the most prominent are 2.0 at 2.9 eV, 2.8 at 3.6 eV, 3.1 at 5.6 eV and 1.4 at 7.5 eV.", "The mean index rises by 0.2097 from 656 to 486 nm, for an Abbe number of 4.4, which doesn't count, since the crystal absorbs at or near those wavelengths.", "Sunlight (AM1.5G) offers 6.9 mA/cm² above the band gap of 2.45 eV, of which a film 500 nm thick on a mirror, with no reflection at its front, absorbs 5.1. With only the radiative loss of a perfect absorber with that gap, a film's efficiency would be 10.0%.", "The remaining notes are on the crystal's structure and ground state.", "Its volume ends 5% smaller than in the measured structure from which it began. The calculation leaves out thermal and zero-point expansion.", "In our tests on crystals of molecules, so narrow a gap in r²SCAN+rVV10 was typically 25 to 40% narrower than HSE06's, which may itself be too narrow."]}, "run_times": {"this_property": ["HSE06 single point with band energies (68 atoms, 20 k-points, bands at 6 k-points): 32 s on 32 vCPUs (Intel Xeon).", "r²SCAN+rVV10 single point with independent-particle optics (68 atoms, 30 k-points, 260 bands, k·p interpolation between the k-points): 34 s on 16 vCPUs (AMD EPYC).", "r²SCAN+rVV10 single point with independent-particle optics (68 atoms, 30 k-points, 1 k-point for the optics, 86 empty bands): 21 s on 16 vCPUs (AMD EPYC).", "Together these used 32 vCPU-minutes."]}}